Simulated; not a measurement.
{"formula": "La2Br5", "space_group": "P2_1/m", "property": "refractive index and optical absorption", "method": {"name": "r²SCAN+rVV10 by independent particles, moved to HSE06's gap, without excitons, local fields, phonons or spin–orbit coupling", "program": "dft", "known_error": "We have no test on magnets, and in our tests on 54 other crystals with direct gaps over 1.2 eV, it missed the refractive index measured below the gap by 3% on average."}, "notes": ["In a magnet one shift for all transitions is crude, and those within an ion's own shell, which colour many such crystals, are missing. r²SCAN+rVV10 misplaces the f levels of La, so the transitions from or to them are unreliable.", "The onsets share the error of HSE06's gap. We have no test on such magnets, and in our tests on 44 magnetic insulators of 3d metals HSE06 missed the measured gap by 0.7 eV on average.", "The remaining notes are on the crystal's structure and ground state.", "r²SCAN+rVV10 can choose the wrong magnetic order, or give one to a crystal that really has none."], "caution": "Some of these results are doubtful; see the notes after them.", "structure": {"cell": {"a": 7.822, "b": 4.267, "c": 13.434, "beta": 91.58}, "sites": [["La", "2e", 0.0703, 0.25, 0.3373], ["La", "2e", 0.5731, 0.25, 0.8404], ["Br", "2e", 0.1518, 0.25, 0.5685], ["Br", "2e", 0.3073, 0.25, 0.0104], ["Br", "2e", 0.6526, 0.25, 0.6194], ["Br", "2e", 0.6747, 0.25, 0.2308], ["Br", "2e", 0.9573, 0.25, 0.825]], "relaxed_in": "r²SCAN+rVV10", "starting_structure": "a measured one from the Crystallography Open Database"}, "values": {"refractive_index_at_long_wavelengths": 2.3, "electronic_permittivity": 5.28, "refractive_index_at_589_nm": 1.98, "refractive_index_at_589_nm_by_polarisation": {"at 45° from c": 1.91, "along b": 2.0, "at 44° from a": 2.02}, "birefringence_at_long_wavelengths": 0.298, "birefringence_at_589_nm": 0.114, "abbe_number": null, "onset_of_direct_absorption_at_1_per_μm_eV": 1.18, "onset_above_band_gap_eV": 0.18, "onset_of_direct_absorption_at_10_per_μm_eV": 1.5, "direct_absorption_at_589_nm_per_μm": 6.7, "efficiency_of_an_ideal_solar_cell_0.5_μm_thick_by_direct_absorption_percent": 26.3}, "ground_state": {"method": "r²SCAN+rVV10", "program": "dft", "energy_above_hull_meV_per_atom": 0, "magnetic_order": "antiferromagnetic", "kind_of_order_is_decided_in_this_method": false}, "notes_on_the_results": {"notes": ["Every transition is moved up by 0.31 eV, which makes the least direct gap 1.17 eV, as in HSE06. The band gap in HSE06 is 1.01 eV, and without phonons nothing is absorbed between the two.", "The transition across r²SCAN+rVV10's least direct gap is weak: its Kane energy 2|p|²/m is 0.01 eV, as a mean over polarisations. No transition at that point up to 3.0 eV higher has a mean Kane energy of 1 eV.", "Some polarisation reaches 1 per μm at 1.17 eV, and at 1.63 eV all of them do, a spread of 0.47 eV. The first polarisation lies along a and the last at 35° from c, 58° apart.", "Up to 8 eV, the mean ε₂, smoothed, has peaks of 3.5 at 1.7 eV, 2.0 at 3.1 eV and 8.3 at 7.5 eV.", "Light of 589 nm lies above the direct gap, so the index there is the real part of a complex one, which we haven't tested and which can change fast with the wavelength. The mean index rises by 0.4669 from 656 to 486 nm, for an Abbe number of 2.1, which doesn't count, since the crystal absorbs at or near those wavelengths.", "Sunlight (AM1.5G) offers 47.8 mA/cm² above the band gap of 1.01 eV, of which a film 500 nm thick on a mirror, with no reflection at its front, absorbs 40.0 by direct transitions. With only the radiative loss of a perfect absorber with that gap, a film's efficiency would be 26.3%.", "The remaining notes are on the crystal's structure and ground state.", "The magnetic order is undecided, since the lowest states are too close to rank with confidence.", "The gap depends on the order: in r²SCAN+rVV10 and on the same k-points, another state, with a net moment of 1.0 μB per formula unit, has a gap that is 0.21 eV narrower.", "Where a spin is spread over several atoms, as here, the gap in r²SCAN+rVV10 was typically about half of HSE06's in our tests."]}, "run_times": {"this_property": ["HSE06 single point with band energies (28 atoms, 15 k-points, bands at 9 k-points, spin-polarised): 87 s on 32 vCPUs (AMD EPYC).", "r²SCAN+rVV10 single point with independent-particle optics, 2 runs (28 atoms, 48 k-points, spin-polarised): 2.1 min (1 k-point for the optics, 141 empty bands) and 50 min (251 empty bands) on 16 vCPUs (AMD EPYC).", "Together these used 15 vCPU-hours."]}}